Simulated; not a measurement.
{"step": "Mo(CH2CHCH2)(CO)2* → Mo(CH2CHCH2)(CO)* + CO*", "face": "Mo(111)", "about": "Part of a network of reactions for the thermal atomic layer deposition of Mo on itself. The slab was cut from the crystal at rev-vdW-DF2's lattice (a = 3.149 Å), and is 9.7 Å thick, with its lowest 50% of atoms held. In rev-vdW-DF2 its surface energy is 8% above that of the lowest face that was tried, (110). In rev-vdW-DF2's tests of this slab with Cl, CO and an adatom, a finer k-mesh than the energies' moved an energy of adsorption by up to 0.03 eV (1.5%), a wider cell (where the site was the same) by 0.010 eV (0.6%), and more held layers by 0.06 eV (3.7%), where the percentages are of those energies' mean size.", "method": "Plane-wave PAW DFT in our DFT code. rev-vdW-DF2 made the structures and vibrations, from starts that learned potentials proposed, and r²SCAN+rVV10, optB88-vdW and RPBE are single points on those structures. optB88-vdW is close kin to rev-vdW-DF2, so their agreement shows little, and RPBE has no dispersion, so it binds large fragments too weakly. A star marks what is adsorbed. Each fragment is alone in its cell on a clean face, where a film that grows is crowded and rough. Energies are electronic, with no zero-point energy unless they say so. The slab is Mo84, with its lowest 42 atoms held, in a cell of 1.20 nm² by 27.5 Å, with a dipole correction. Its k-mesh is 2×2 shifted for structures and 3×3 shifted for energies, which are extrapolated from a Gaussian smearing of 0.2 eV. Each energy had a search for lower electronic states. rev-vdW-DF2's also tested for a magnet, and the other methods have spin only where it found one. Wavenumbers are with the slab held still, so by the reduced mass the stretch of a bond to one of its atoms is too low, by up to about half where that atom is much the lighter. Reactants and products are each at their lowest found, and apart, from runs that aren't among those timed here. Atoms count as bonded within 1.22 times the sum of their covalent radii plus 0.1 Å, and hollows of different stacking aren't told apart.", "search": "The learned potential PET-MAD began 18 scans and 40 guesses with the bonds half made, and refined the lowest, which it also tried at 24 other places. Another learned potential climbed from 32 copies of the lowest tops. DFT tried 3 of the lowest paths, and a lower one may exist. Moves between sites and conformers are taken to be faster than the step. One calculator jumped between all these structures, which is the likely cause of any warning on its trajectory's energy.", "known_errors": ["Against 15 barriers of small molecules on Ru, Rh, Ir and NiAl, derived from measurements (three are those of functionals that match molecular beams, one of them RPBE), the mean absolute error was 0.41 eV (46% of the mean size) in rev-vdW-DF2, 0.50 (55%) in r²SCAN+rVV10, 0.35 (39%) in optB88-vdW and 0.16 (18%) in RPBE. On average rev-vdW-DF2 put the 7 from the gas 0.56 eV (77%) too low, the 5 splittings on the surface 0.29 eV (31%) too low and the 3 recombinations 0.28 eV (22%) too high. In rev-vdW-DF2, 29 differences between them of over 0.2 eV (0.87 on average) were 58% off, and 86% had the right sign. So rev-vdW-DF2 missed our pass mark (0.2 eV and 25%, with differences under 50% off and 85% right in sign). RPBE met it. Trends between faces are barely tested. No measured case had a halogen, a precursor or a large ligand, or was on Mo or a silicide.", "In all 26 whole reactions that were checked against tabulated enthalpies (of metal halides, carbonyls and RuO₄), all four methods put the way from the gaseous precursor to the film too far uphill, by a mean 1.6 to 1.9 eV a molecule (47% to 57% of the mean size). Their spread doesn't show this error, and how it's shared among the steps is unknown.", "A random 162 steps were searched again on PET-MAD alone, about three times as hard and from another seed. In rev-vdW-DF2 its top was over 0.1 eV lower (about 14% of a typical barrier) in 24, and that much higher in 11. Only 10 of the lower ones were converged saddles that lead to the products, and those were at most 0.5 eV lower.", "As a test of the program alone, VASP made r²SCAN+rVV10 single points on the same structures for 1099 steps of smaller fragments without spin. Its barriers differed from our DFT code's by a mean 0.004 eV (0.6% of their mean size), and by at most 0.03."], "outcome": "The top is a saddle that was converged on DFT's forces, with a negative curvature along its mode. DFT relaxations from its two sides gave the structures before and after it. Those could stop at 0.05 eV/Å, so either may be a shelf and no true minimum.", "top_above_the_reactants_eV": {"rev-vdW-DF2": 0.1, "r²SCAN+rVV10": 0.08, "optB88-vdW": 0.09, "RPBE": 0.04, "range": "0.06 eV, of values near zero (0.02 eV without RPBE)"}, "reaction_energy_eV": {"rev-vdW-DF2": 0.06, "r²SCAN+rVV10": 0.11, "optB88-vdW": 0.08, "RPBE": -0.07, "range": "0.18 eV, of values near zero (0.05 eV without RPBE)", "signs": "differ, but only by RPBE's"}, "rates": {"about": "By transition-state theory, at kT/h over the highest in free energy of the top and the two sides, with no tunnelling, diffusion or count of equivalent paths. Where two fragments meet, a constant is per site, and is to be multiplied by both coverages. The adsorbate's atoms vibrate harmonically on a rigid slab, with imaginary modes and those under 50 cm⁻¹ raised to that, which understates the entropy of what is loosely bound.", "°C": [200, 300, 400], "forward": {"rev-vdW-DF2_zero_point_change_to_the_top_eV": -0.01, "rev-vdW-DF2_prefactor_over_the_top_at_300_°C_per_s": "9.2e+12", "log10_rate_constant_per_s": {"rev-vdW-DF2": [12.0, 12.2, 12.3], "r²SCAN+rVV10": [12.1, 12.3, 12.4], "optB88-vdW": [12.1, 12.3, 12.4], "RPBE": [12.6, 12.7, 12.7], "range": [0.6, 0.5, 0.4], "range_without_RPBE": [0.1, 0.1, 0.1]}}, "backward": {"rev-vdW-DF2_zero_point_change_to_the_top_eV": 0.01, "rev-vdW-DF2_prefactor_over_the_top_at_300_°C_per_s": "1.6e+12", "log10_rate_constant_per_s": {"rev-vdW-DF2": [11.8, 11.8, 11.9], "r²SCAN+rVV10": [12.4, 12.3, 12.3], "optB88-vdW": [12.1, 12.1, 12.1], "RPBE": [10.9, 11.1, 11.3], "range": [1.5, 1.2, 1.0], "range_without_RPBE": [0.6, 0.5, 0.4]}}}, "in_rev-vdW-DF2": {"apart": {"Mo(CH2CHCH2)(CO)2*": "Mo to 7 Mo; C to 1 Mo (×2); C to 2 Mo (×2); O to 2 Mo (×2)", "Mo(CH2CHCH2)(CO)*": "Mo to 7 Mo; C to 1 Mo (×2); C to 2 Mo; O to 2 Mo", "CO*": "C to 4 Mo; O to 1 Mo"}, "along_the_path": {"before": {"eV_against_the_top_on_the_structures_mesh": -0.11, "parting_Mo1–C10_Å": 2.19, "bonded": "Mo to 7 Mo; C to 1 Mo (×2); C to 2 Mo (×2); O to 2 Mo (×2)"}, "top": {"eV_against_the_top_on_the_structures_mesh": 0.0, "parting_Mo1–C10_Å": 2.76, "bonded": "Mo to 7 Mo; C to 1 Mo (×2); C to 2 Mo (×2); O to 2 Mo (×2)"}, "after": {"eV_against_the_top_on_the_structures_mesh": -0.27, "parting_Mo1–C10_Å": 3.65, "bonded": "Mo to 7 Mo; C to 1 Mo (×2); C to 4 Mo; O to 1 Mo; C to 2 Mo; O to 2 Mo"}}, "at_the_top": {"bonds_to_the_slab_Å": {"Mo1–Mo(s)": [2.63, 2.72, 2.76, 2.9, 2.96, 3.09, 3.23], "C2–Mo(s)": [2.35], "C7–Mo(s)": [2.4], "C10–Mo(s)": [1.97, 2.21], "O11–Mo(s)": [2.22, 2.44], "C12–Mo(s)": [2.12, 2.14], "O13–Mo(s)": [2.18, 2.25]}, "own_bonds_Å": {"Mo1–C2": 2.36, "Mo1–C5": 2.16, "C2–C5": 1.46, "Mo1–C7": 2.32, "C5–C7": 1.45, "C10–O11": 1.27, "Mo1–C12": 2.11, "C12–O13": 1.33}, "bader_charge_e": -2.25, "bader_charges_e": {"Mo1": 0.74, "C2": -0.37, "C5": -0.17, "C7": -0.34, "C10": 0.14, "O11": -1.16, "C12": -0.12, "O13": -1.12}, "work_function_eV": {"clean": 4.27, "with_it": 4.17}, "d_band_centre_of_the_bonded_atoms_when_clean_eV": -0.15, "largest_move_of_a_slab_atom_Å": 0.36, "wavenumbers_cm-1": "55i 119 127 146 159 184 205 214 222 290 297 334 360 377 381 396 415 493 498 526 643 691 743 894 931 957 969 1069 1154 1157 1323 1343 1349 1366 2663 2728 2989 3012 3053", "structure_Å": "Mo1 0.00 0.00 1.04; C2 -1.68 -1.08 2.30; H3 -2.76 -0.98 1.99; H4 -1.50 -2.00 2.87; C5 -1.11 0.12 2.90; H6 -0.49 0.01 3.79; C7 -1.28 1.44 2.33; H8 -0.80 2.24 2.92; H9 -2.32 1.71 2.01; C10 1.71 -2.16 1.21; O11 1.27 -3.30 1.54; C12 1.79 1.09 1.29; O13 2.18 2.36 1.41; Mo(s) -0.15 -0.08 -1.58; Mo(s) 0.61 -2.49 -0.67; Mo(s) 1.49 1.89 -0.68; Mo(s) -2.68 0.41 -0.72; Mo(s) -1.92 -1.97 0.13; Mo(s) 2.54 -0.62 0.30; Mo(s) -1.14 2.34 0.12; Mo(s) 1.51 -4.94 0.06; Mo(s) 3.21 3.76 0.10"}}, "notes_on_the_results": {"doubts": ["The minimum just after the top lies 0.23 eV below the products apart, so the way back from there is that much higher."]}, "run_times": ["a search for a fragment's poses with the learned potential PET-MAD (97 atoms): 1,301 s on 16 vCPUs (AMD EPYC).", "a search for a step's saddles with the learned potential PET-MAD (97 atoms): 1,430 s on 16 vCPUs (Intel Xeon).", "rev-vdW-DF2 search for a saddle and its ends in our DFT code, with the learned potential PET-MAD choosing the steps, 2 runs (97 atoms): 923 to 2,896 s each on 16 vCPUs (AMD EPYC, Intel Xeon).", "rev-vdW-DF2 relaxation of a slab in our DFT code (84 atoms): 71 s on 16 vCPUs (Intel Xeon).", "rev-vdW-DF2 single point on a slab in our DFT code, with a search for lower electronic states, 3 runs (84 to 97 atoms): 73 to 595 s each on 16 vCPUs (AMD EPYC, Intel Xeon).", "r²SCAN+rVV10 single point on a slab in our DFT code, with a search for lower electronic states, 2 runs (84 to 97 atoms): 220 to 510 s each on 16 vCPUs (AMD EPYC, Intel Xeon).", "optB88-vdW single point on a slab in our DFT code, with a search for lower electronic states, 2 runs (84 to 97 atoms): 70 to 83 s each on 16 vCPUs (AMD EPYC).", "RPBE single point on a slab in our DFT code, with a search for lower electronic states, 2 runs (84 to 97 atoms): 80 to 302 s each on 16 vCPUs (AMD EPYC, Intel Xeon).", "searches for saddles and their ends with a learned potential, and not DFT (97 atoms): 36 s on one shared H100.", "rev-vdW-DF2 force constants of an adsorbate by finite differences in our DFT code, 3 runs (97 atoms): 1,170 to 1,623 s each on 16 vCPUs (Intel Xeon)."]}